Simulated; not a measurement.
{"formula": "Tl4Bi3InS8", "space_group": "R-3m", "property": "Bader charges", "method": {"name": "r²SCAN+rVV10, with Bader's analysis of the density", "program": "our DFT code", "known_error": "In our tests on over 100 crystals, our DFT code's and VASP's mean charges of an element differed by 0.01 e in the median, and by about 0.3 e at most, in perchlorates, where our DFT code's match a calculation with all the electrons."}, "notes": ["A Bader charge is not an oxidation state: in a salt it's usually smaller, and in an alloy it also counts how the atoms share the space.", "Our own script averages the atoms' charges, and gives any maximum of the density on a bond between two like atoms of a non-metal or metalloid to those atoms.", "The values leave out spin–orbit coupling.", "The remaining notes are on the crystal's structure and ground state.", "The ground state's two gaps alone don't show whether spin–orbit coupling has inverted the bands.", "Without spin–orbit coupling, the gap in r²SCAN+rVV10 of a compound of Pb, Bi or Po can be far wider than the real one, as it is in PbTe and Bi₂Te₃.", "With spin–orbit coupling a gap in r²SCAN+rVV10 is usually too narrow, unless the bands are inverted, so it needn't be nearer the real one than the gap without."], "values": {"mean_charges_e": {"Tl": 0.61, "Bi": 1.35, "In": 1.42, "S": -0.99}, "mean_basin_volumes_Å3": {"Tl": 29.3, "Bi": 21.9, "In": 15.9, "S": 27.3}}, "structure": {"cell": {"a": 8.076, "c": 22.143}, "sites": [["Tl", "3a", 0, 0, 0], ["Tl", "9e", 0.5, 0, 0], ["Bi", "9d", 0.5, 0, 0.5], ["In", "3b", 0, 0, 0.5], ["S", "6c", 0, 0, 0.2383], ["S", "18h", 0.1589, 0.8411, 0.5684]], "relaxed_in": "r²SCAN+rVV10", "starting_structure": "a calculated one from the Alexandria database"}, "ground_state": {"method": "r²SCAN+rVV10", "program": "our DFT code", "energy_above_hull_meV_per_atom": 12, "magnetic_order": "none"}, "run_times": {"this_property": ["Our DFT code, r²SCAN+rVV10 single point with Bader charges (16 atoms, 100 k-points): 44 s on 4 vCPUs (Intel Xeon)."]}}